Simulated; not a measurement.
{"formula": "MgHgSeS", "space_group": "R3m", "property": "piezoelectric response", "method": {"name": "r²SCAN+rVV10, from the Berry phases and stresses of strained cells, the Born charges and the vibrations at Γ, at 0 K, with the response to a field in r²SCAN", "program": "dft", "known_error": "In our tests of r²SCAN on three crystals like wurtzite, d₃₃ was 2 to 20% from the measured one, and a soft crystal's coefficients, or those whose electrons' and atoms' parts largely cancel, can be much further off."}, "notes": ["The coefficients are the independent ones of one domain, in Voigt's notation, with x along a and y in the plane of a and b. e is for a held strain, and d for a free crystal.", "The values leave out spin–orbit coupling.", "The remaining notes are on the crystal's structure and ground state.", "Without spin–orbit coupling, a narrow gap in r²SCAN+rVV10 of a compound of Sb, Te, Hg or Tl can be too wide as well as too narrow."], "structure": {"cell": {"a": 4.172, "c": 20.421}, "sites": [["Mg", "3a", 0, 0, 0], ["Hg", "3a", 0, 0, 0.4888], ["Se", "3a", 0, 0, 0.8739], ["S", "3a", 0, 0, 0.3639]], "relaxed_in": "r²SCAN+rVV10", "starting_structure": "a calculated one from the Alexandria database"}, "values": {"largest_longitudinal_e_C_per_m2": 0.44, "largest_longitudinal_d_pC_per_N": 10.7, "largest_shear_d_pC_per_N": 21.7, "size_of_hydrostatic_d_pC_per_N": 0.1, "largest_longitudinal_g_mV_m_per_N": 100, "largest_thickness_coupling_k2_percent": 2.5, "largest_shear_thickness_coupling_k2_percent": 5.9, "largest_clamped_film_e31f_C_per_m2": 0.53, "largest_harvesting_figure_GPa": 2.4, "e_C_per_m2": {"e15": 0.1, "e22": 0.36, "e31": 0.23, "e33": -0.44}, "d_pC_per_N": {"d15": -3.7, "d22": 10.7, "d31": 4.9, "d33": -9.7}, "elastic_constants_GPa": {"C11": 81.5, "C12": 45.0, "C13": 39.5, "C33": 85.4, "C44": 13.1, "C14": -7.1}}, "ground_state": {"method": "r²SCAN+rVV10", "program": "dft", "energy_above_hull_meV_per_atom": 99, "magnetic_order": "none"}, "notes_on_the_results": {"notes": ["The longitudinal e is largest in size along c, at −0.44 C/m². Of that, +0.66 comes from the electrons with the atoms held, and −1.10 from the atoms' shifts.", "A plate's most nearly longitudinal thickness vibration has a coupling k² of up to 2.5%, with the plate's normal along c. Along it, the static permittivity with the cell held is 10.2, and the stiffness against stretching is 85 GPa. A shear thickness vibration's k² is up to 5.9%, with the normal along (x, y, z) = (0.00, 0.61, 0.79). Its motion is along (x, y, z) = (0.00, 0.78, −0.62), with an e of 0.38 C/m² in size and a stiffness at zero field of 23.2 GPa. The static permittivity along that normal is 11.4.", "In a film that its substrate holds in the plane, the transverse coefficient e₃₁,f, which is the charge on its faces for a stretch in the plane, is up to 0.53 C/m² in size, with the film's normal along (x, y, z) = (0.00, 0.97, 0.22). With that normal, e₃₁,f is −0.53 C/m² for a stretch along (x, y, z) = (1.00, 0.00, 0.00), against −0.30 for one across that. Of the −0.53, +0.65 comes from the electrons with the atoms held, and −1.18 from the atoms' shifts, to which the vibration at 146 cm⁻¹ (76% Se and 21% Hg, by kinetic energy) gives −0.65. The harvesting figure e₃₁,f²/ε is up to 2.4 GPa, with the normal along (x, y, z) = (0.00, −0.83, 0.56), where e₃₁,f is 0.52 C/m² in size and the film's relative permittivity is 12.5.", "In size, the largest longitudinal d is 10.7 pC/N, along (x, y, z) = (0.00, 1.00, 0.03). The largest voltage coefficient g of a plate with electrodes on its faces, which is d over the free crystal's permittivity, both along its normal, is 100 mV m/N, along c. The largest shear coefficient of any cut is 21.7 pC/N in size, with the field along a, and the shear in a plane that contains the field. The hydrostatic coefficient, which is the polarisation that an equal pressure on all sides gives, is 0.1 pC/N in size. For a field along the polar axis, in whichever sense gives the larger result, the least of the three principal strain coefficients is −4.9 pC/N."]}, "run_times": {"this_property": ["r²SCAN+rVV10 finite-difference Γ-point phonons with their ground state, 2 runs (4 atoms): 36 s (392 k-points) and 77 s (1,372 k-points) on 16 vCPUs (AMD EPYC).", "r²SCAN DFPT permittivity and Born charges with their ground state (4 atoms, 392 k-points, further k-points of its own for the field's response): 20 s on 16 vCPUs (AMD EPYC).", "r²SCAN+rVV10 single point with Berry-phase polarisation (4 atoms, 11×11×11 k-mesh): 1.8 min on 4 vCPUs (AMD EPYC).", "r²SCAN+rVV10 single point with Berry-phase polarisation, 4 runs (4 atoms, 11×11×11 k-mesh): 25 to 31 s each on 16 vCPUs (AMD EPYC), summing to 1.9 min.", "Together these used 72 vCPU-minutes."]}}